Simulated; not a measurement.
{"series": "Core levels of the products of the adsorption of Hacac on the metals, nitrides and oxides that meet in selective deposition", "what_changes": "the surface", "about": "These values are gathered from the members' own records, and the series may have further members that aren't given here. A pair of members is compared in the methods that have both. The methods disagree on it if two put it in opposite orders, each by more than any stated margin, and it's otherwise too close to tell if one is within that margin. Signs are counted likewise. A percentage is null where the mean size is within the margin. Agreement between methods doesn't show that they're right.", "quantities": [{"quantity": "shift from free Hacac's O bonded to C, in eV", "methods_and_checks": ["Plane-wave PAW DFT in VASP 6.6.1, as the difference of total energies with and without a core hole, corrected on a surface for the hole's periodic images. Each functional takes the same structure, which r²SCAN+rVV10 in our DFT code relaxed, mostly from a learned potential's proposal. Each element's binding energies are tied to one measured line, so the functionals' agreement on their size shows little, and it's their changes between members that test them. The runs have a frozen core, and on our test molecules r²SCAN's 2p shifts of Al, Si, P and S were on average 6 to 7% larger than all-electron PySCF's, by up to 0.6 eV, and some metals' were off by as large a share or more. A small shift whose initial- and final-state parts nearly cancel can be off by a larger one. A member with unlike atoms of an element gives the sort that its note names. Unless the quantity names an element, that atom can be of another element from one member to the next, as the one that binds comes first. Outside metals each face has its own zero, its vacuum level, so a change of binding energy between faces includes that of their potentials, and spectra wouldn't show it as it stands. Members can differ in their site and coverage, and their own records have the known errors."], "members": [{"member": "Mo(110), with half a layer of O in threefold hollows (2×1)", "note": "1s of O in C5H7O2, bonded to C, and to 3 Mo of the surface; counted from free Hacac's O bonded to C; its sort is unchecked against measurements", "r²SCAN": 0.21, "RPBE": 0.02, "PBEsol": 0.29}, {"member": "Si(100)-(2×1), with one H on each dimer atom", "note": "1s of O in C5H9O2, bonded to C, and to Si of the surface; counted from free Hacac's O bonded to C", "HSE06": -0.91, "PBEsol": -0.91}, {"member": "β-Si₃N₄(0001) with 6.0 NH₂ and 6.0 NH per nm²", "note": "1s of O in C5H7O2 (which has no bond to the surface), bonded to C; counted from free Hacac's O bonded to C; its sort is unchecked against measurements", "r²SCAN": -2.6, "HSE06": -2.69, "PBEsol": -2.61}, {"member": "hydroxylated monoclinic HfO₂(-111), with 2.3 terminal OH and 2.3 bridging OH per nm²", "note": "1s of O in C5H7O2, bonded to C, and to Hf of the surface; counted from free Hacac's O bonded to C; its sort is unchecked against measurements", "r²SCAN": -0.46, "HSE06": -0.49, "PBEsol": -0.52}, {"member": "amorphous SiO₂ with 4.1 Si–CH₃ per nm²", "note": "1s of O in C5H8O2, bonded to C, and to Si of the surface; counted from free Hacac's O bonded to C; its sort is unchecked against measurements", "HSE06": 0.35, "PBEsol": 0.29}, {"member": "α-cristobalite SiO₂(101) with 2.4 OSiMe₃ and 2.4 OH per nm²", "note": "1s of O in C5H8O2, bonded to C, and to Si of the surface; counted from free Hacac's O bonded to C; its sort is unchecked against measurements", "PBEsol": -0.65}]}, {"quantity": "shift from free Hacac's C bonded to O and 2 C, in eV", "methods_and_checks": ["Plane-wave PAW DFT in VASP 6.6.1, as the difference of total energies with and without a core hole, corrected on a surface for the hole's periodic images. Each functional takes the same structure, which r²SCAN+rVV10 in our DFT code relaxed, mostly from a learned potential's proposal. Each element's binding energies are tied to one measured line, so the functionals' agreement on their size shows little, and it's their changes between members that test them. The runs have a frozen core, and on our test molecules r²SCAN's 2p shifts of Al, Si, P and S were on average 6 to 7% larger than all-electron PySCF's, by up to 0.6 eV, and some metals' were off by as large a share or more. A small shift whose initial- and final-state parts nearly cancel can be off by a larger one. A member with unlike atoms of an element gives the sort that its note names. Unless the quantity names an element, that atom can be of another element from one member to the next, as the one that binds comes first. Outside metals each face has its own zero, its vacuum level, so a change of binding energy between faces includes that of their potentials, and spectra wouldn't show it as it stands. Members can differ in their site and coverage, and their own records have the known errors."], "members": [{"member": "Mo(110), with half a layer of O in threefold hollows (2×1)", "note": "1s of C in C5H7O2, bonded to O and 2 C; counted from free Hacac's C bonded to O and 2 C (the mean of 2 such atoms, at 292.87 eV in r²SCAN); its sort is unchecked against measurements", "r²SCAN": -2.36, "RPBE": -2.46, "PBEsol": -2.23}, {"member": "Si(100)-(2×1), with one H on each dimer atom", "note": "1s of C in C5H9O2, bonded to H, O and 2 C; counted from free Hacac's C bonded to O and 2 C (the one at 292.87 eV in r²SCAN, 1.25, 1.43 and 1.50 Å from its heavy neighbours)", "r²SCAN": -1.91, "HSE06": -2.06, "PBEsol": -1.91}, {"member": "β-Si₃N₄(0001) with 6.0 NH₂ and 6.0 NH per nm²", "note": "1s of C in C5H7O2 (which has no bond to the surface), bonded to O and 2 C; counted from free Hacac's C bonded to O and 2 C (the mean of 2 such atoms, at 292.87 eV in r²SCAN); its sort is unchecked against measurements", "r²SCAN": -2.4, "HSE06": -2.43, "PBEsol": -2.4}, {"member": "hydroxylated monoclinic HfO₂(-111), with 2.3 terminal OH and 2.3 bridging OH per nm²", "note": "1s of C in C5H7O2, bonded to O and 2 C; counted from free Hacac's C bonded to O and 2 C (the mean of 2 such atoms, at 292.87 eV in r²SCAN); its own record has a doubt; its sort is unchecked against measurements. Its energy was slow to settle, probably as electrons drifted into a level that the hole pulls down, so every functional's value may include some or all of that transfer.", "HSE06": -0.59, "PBEsol": -0.68}, {"member": "amorphous SiO₂ with 4.1 Si–CH₃ per nm²", "note": "1s of C in C5H8O2, bonded to O and 3 C; the mean of 1 at -1.82 and 1 at -1.50 in r²SCAN; counted from free Hacac's C bonded to O and 2 C (the one at 292.87 eV in r²SCAN, 1.31, 1.38 and 1.49 Å from its heavy neighbours) and free Hacac's C bonded to O and 2 C (the one at 292.87 eV in r²SCAN, 1.25, 1.43 and 1.50 Å from its heavy neighbours); its sort is unchecked against measurements", "r²SCAN": -1.66, "HSE06": -1.76, "PBEsol": -1.59}, {"member": "α-cristobalite SiO₂(101) with 2.4 OSiMe₃ and 2.4 OH per nm²", "note": "1s of C in C5H8O2, bonded to O and 2 C, and to C of the surface; counted from free Hacac's C bonded to O and 2 C (the one at 292.87 eV in r²SCAN, 1.25, 1.43 and 1.50 Å from its heavy neighbours); its sort is unchecked against measurements", "r²SCAN": -1.37, "HSE06": -1.49, "PBEsol": -1.33}]}, {"quantity": "shift from free Hacac's C bonded to H and 2 C, in eV", "methods_and_checks": ["Plane-wave PAW DFT in VASP 6.6.1, as the difference of total energies with and without a core hole, corrected on a surface for the hole's periodic images. Each functional takes the same structure, which r²SCAN+rVV10 in our DFT code relaxed, mostly from a learned potential's proposal. Each element's binding energies are tied to one measured line, so the functionals' agreement on their size shows little, and it's their changes between members that test them. The runs have a frozen core, and on our test molecules r²SCAN's 2p shifts of Al, Si, P and S were on average 6 to 7% larger than all-electron PySCF's, by up to 0.6 eV, and some metals' were off by as large a share or more. A small shift whose initial- and final-state parts nearly cancel can be off by a larger one. A member with unlike atoms of an element gives the sort that its note names. Unless the quantity names an element, that atom can be of another element from one member to the next, as the one that binds comes first. Outside metals each face has its own zero, its vacuum level, so a change of binding energy between faces includes that of their potentials, and spectra wouldn't show it as it stands. Members can differ in their site and coverage, and their own records have the known errors."], "members": [{"member": "Mo(110), with half a layer of O in threefold hollows (2×1)", "note": "1s of C in C5H7O2, bonded to H and 2 C; counted from free Hacac's C bonded to H and 2 C; its sort is unchecked against measurements", "r²SCAN": -0.79, "RPBE": -0.98, "PBEsol": -0.81}, {"member": "Si(100)-(2×1), with one H on each dimer atom", "note": "1s of C in C5H9O2, bonded to H and 2 C; counted from free Hacac's C bonded to H and 2 C", "r²SCAN": -1.81, "HSE06": -1.8, "PBEsol": -1.83}, {"member": "β-Si₃N₄(0001) with 6.0 NH₂ and 6.0 NH per nm²", "note": "1s of C in C5H7O2 (which has no bond to the surface), bonded to H and 2 C; counted from free Hacac's C bonded to H and 2 C; its sort is unchecked against measurements", "r²SCAN": -2.49, "HSE06": -2.54, "PBEsol": -2.47}, {"member": "hydroxylated monoclinic HfO₂(-111), with 2.3 terminal OH and 2.3 bridging OH per nm²", "note": "1s of C in C5H7O2, bonded to H and 2 C; counted from free Hacac's C bonded to H and 2 C; its sort is unchecked against measurements", "PBEsol": -0.66}, {"member": "amorphous SiO₂ with 4.1 Si–CH₃ per nm²", "note": "1s of C in C5H8O2, bonded to H and 2 C, and to C of the surface; counted from free Hacac's C bonded to H and 2 C; its sort is unchecked against measurements", "r²SCAN": -0.57, "HSE06": -0.53}, {"member": "α-cristobalite SiO₂(101) with 2.4 OSiMe₃ and 2.4 OH per nm²", "note": "1s of C in C5H8O2, bonded to H and 2 C; counted from free Hacac's C bonded to H and 2 C; its sort is unchecked against measurements", "r²SCAN": -1.75, "HSE06": -1.73, "PBEsol": -1.78}]}, {"quantity": "shift from free Hacac's C bonded to 3 H and C, in eV", "methods_and_checks": ["Plane-wave PAW DFT in VASP 6.6.1, as the difference of total energies with and without a core hole, corrected on a surface for the hole's periodic images. Each functional takes the same structure, which r²SCAN+rVV10 in our DFT code relaxed, mostly from a learned potential's proposal. Each element's binding energies are tied to one measured line, so the functionals' agreement on their size shows little, and it's their changes between members that test them. The runs have a frozen core, and on our test molecules r²SCAN's 2p shifts of Al, Si, P and S were on average 6 to 7% larger than all-electron PySCF's, by up to 0.6 eV, and some metals' were off by as large a share or more. A small shift whose initial- and final-state parts nearly cancel can be off by a larger one. A member with unlike atoms of an element gives the sort that its note names. Unless the quantity names an element, that atom can be of another element from one member to the next, as the one that binds comes first. Outside metals each face has its own zero, its vacuum level, so a change of binding energy between faces includes that of their potentials, and spectra wouldn't show it as it stands. Members can differ in their site and coverage, and their own records have the known errors."], "members": [{"member": "Mo(110), with half a layer of O in threefold hollows (2×1)", "note": "1s of C in C5H7O2, bonded to 3 H and C; counted from free Hacac's C bonded to 3 H and C (the mean of 2 such atoms, at 291.05 eV in r²SCAN, which lie from 290.88 to 291.21); its sort is unchecked against measurements", "r²SCAN": -0.73, "RPBE": -0.86, "PBEsol": -0.72}, {"member": "Si(100)-(2×1), with one H on each dimer atom", "note": "1s of C in C5H9O2, bonded to 3 H and C; counted from free Hacac's C bonded to 3 H and C (the one at 290.88 eV in r²SCAN, 1.50 Å from its heavy neighbour). Of its like atoms that share a line, only the one with the hole gives the shift. They differ in the gas, so a step to another member can include a change of atom.", "r²SCAN": -1.66, "HSE06": -1.72, "PBEsol": -1.67}, {"member": "β-Si₃N₄(0001) with 6.0 NH₂ and 6.0 NH per nm²", "note": "1s of C in C5H7O2 (which has no bond to the surface), bonded to 3 H and C; counted from free Hacac's C bonded to 3 H and C (the mean of 2 such atoms, at 291.05 eV in r²SCAN, which lie from 290.88 to 291.21); its sort is unchecked against measurements", "r²SCAN": -2.12, "HSE06": -2.14, "PBEsol": -2.12}, {"member": "hydroxylated monoclinic HfO₂(-111), with 2.3 terminal OH and 2.3 bridging OH per nm²", "note": "1s of C in C5H7O2, bonded to 3 H and C; counted from free Hacac's C bonded to 3 H and C (the mean of 2 such atoms, at 291.05 eV in r²SCAN, which lie from 290.88 to 291.21); its sort is unchecked against measurements", "r²SCAN": -0.68, "HSE06": -0.67, "PBEsol": -0.72}, {"member": "amorphous SiO₂ with 4.1 Si–CH₃ per nm²", "note": "1s of C in C5H8O2, bonded to 3 H and C; counted from free Hacac's C bonded to 3 H and C (the one at 291.21 eV in r²SCAN, 1.49 Å from its heavy neighbour); its sort is unchecked against measurements. Of its like atoms that share a line, only the one with the hole gives the shift. They differ in the gas, so a step to another member can include a change of atom.", "r²SCAN": -1.38, "HSE06": -1.39, "PBEsol": -1.38}, {"member": "α-cristobalite SiO₂(101) with 2.4 OSiMe₃ and 2.4 OH per nm²", "note": "1s of C in C5H8O2, bonded to 3 H and C; counted from free Hacac's C bonded to 3 H and C (the one at 291.21 eV in r²SCAN, 1.49 Å from its heavy neighbour); its sort is unchecked against measurements. Of its like atoms that share a line, only the one with the hole gives the shift. They differ in the gas, so a step to another member can include a change of atom.", "r²SCAN": -1.82, "HSE06": -1.84, "PBEsol": -1.87}], "agreement": {"margin": 0.1, "all methods": {"on_each_member's_sign": {"agree": 6, "disagree": 0}, "on_each_pair's_order": {"agree": 14, "disagree": 0, "too_close_to_tell": 1}}, "PBEsol against r²SCAN": {"on_each_member's_sign": {"agree": 6, "disagree": 0}, "on_each_pair's_order": {"agree": 14, "disagree": 0, "too_close_to_tell": 1}, "mean_difference": -0.015, "mean_absolute_difference_as_percent_of_the_mean_size": 1.3, "mean_absolute_difference_in_changes_between_members_as_percent_of_their_mean_size": 4.0}, "HSE06 against r²SCAN": {"on_each_member's_sign": {"agree": 5, "disagree": 0}, "on_each_pair's_order": {"agree": 10, "disagree": 0}, "mean_difference": -0.02, "mean_absolute_difference_as_percent_of_the_mean_size": 1.6, "mean_absolute_difference_in_changes_between_members_as_percent_of_their_mean_size": 4.5}}}, {"quantity": "shift from the substrate's own line, of a surface atom that the species has changed, in eV", "methods_and_checks": ["Plane-wave PAW DFT in VASP 6.6.1, as the difference of total energies with and without a core hole, corrected on a surface for the hole's periodic images. Each functional takes the same structure, which r²SCAN+rVV10 in our DFT code relaxed, mostly from a learned potential's proposal. Each element's binding energies are tied to one measured line, so the functionals' agreement on their size shows little, and it's their changes between members that test them. The runs have a frozen core, and on our test molecules r²SCAN's 2p shifts of Al, Si, P and S were on average 6 to 7% larger than all-electron PySCF's, by up to 0.6 eV, and some metals' were off by as large a share or more. A small shift whose initial- and final-state parts nearly cancel can be off by a larger one. A member with unlike atoms of an element gives the sort that its note names. Unless the quantity names an element, that atom can be of another element from one member to the next, as the one that binds comes first. Outside metals each face has its own zero, its vacuum level, so a change of binding energy between faces includes that of their potentials, and spectra wouldn't show it as it stands. Members can differ in their site and coverage, and their own records have the known errors."], "members": [{"member": "Mo(110), with half a layer of O in threefold hollows (2×1)", "note": "3d5/2 of surface Mo bonded to O and 10 Mo, and to 2 O of the species; its sort is unchecked against measurements", "r²SCAN": 0.51, "RPBE": 0.47, "PBEsol": 0.48}, {"member": "Si(100)-(2×1), with one H on each dimer atom", "note": "2p3/2 of surface Si bonded to 3 Si, and to O of the species", "r²SCAN": 0.89, "HSE06": 0.9, "PBEsol": 0.8}, {"member": "β-Si₃N₄(0001) with 6.0 NH₂ and 6.0 NH per nm²", "note": "1s of surface N bonded to 3 H and Si; its sort is unchecked against measurements", "r²SCAN": 3.27, "HSE06": 3.29, "PBEsol": 3.04}, {"member": "hydroxylated monoclinic HfO₂(-111), with 2.3 terminal OH and 2.3 bridging OH per nm²", "note": "4f7/2 of surface Hf bonded to 6 O, and to O of the species; its sort is unchecked against measurements", "r²SCAN": 0.12, "HSE06": 0.13, "PBEsol": 0.12}, {"member": "amorphous SiO₂ with 4.1 Si–CH₃ per nm²", "note": "2p3/2 of surface Si bonded to 3 O, and to O of the species; its sort is unchecked against measurements", "r²SCAN": -0.15, "HSE06": -0.12, "PBEsol": -0.12}, {"member": "α-cristobalite SiO₂(101) with 2.4 OSiMe₃ and 2.4 OH per nm²", "note": "2p3/2 of surface Si bonded to O and 2 C, and to O of the species; its sort is unchecked against measurements", "r²SCAN": -1.49, "HSE06": -1.49, "PBEsol": -1.34}], "agreement": {"margin": 0.1, "all methods": {"on_each_member's_sign": {"agree": 6, "disagree": 0}, "on_each_pair's_order": {"agree": 15, "disagree": 0}}, "PBEsol against r²SCAN": {"on_each_member's_sign": {"agree": 6, "disagree": 0}, "on_each_pair's_order": {"agree": 15, "disagree": 0}, "mean_difference": -0.0283, "mean_absolute_difference_as_percent_of_the_mean_size": 8.2, "mean_absolute_difference_in_changes_between_members_as_percent_of_their_mean_size": 8.4}, "HSE06 against r²SCAN": {"on_each_member's_sign": {"agree": 5, "disagree": 0}, "on_each_pair's_order": {"agree": 10, "disagree": 0}, "mean_difference": 0.014, "mean_absolute_difference_as_percent_of_the_mean_size": 1.2, "mean_absolute_difference_in_changes_between_members_as_percent_of_their_mean_size": 0.7}}}, {"quantity": "O 1s binding energy from the clean face's vacuum level, in eV", "methods_and_checks": ["Plane-wave PAW DFT in VASP 6.6.1, as the difference of total energies with and without a core hole, corrected on a surface for the hole's periodic images. Each functional takes the same structure, which r²SCAN+rVV10 in our DFT code relaxed, mostly from a learned potential's proposal. Each element's binding energies are tied to one measured line, so the functionals' agreement on their size shows little, and it's their changes between members that test them. The runs have a frozen core, and on our test molecules r²SCAN's 2p shifts of Al, Si, P and S were on average 6 to 7% larger than all-electron PySCF's, by up to 0.6 eV, and some metals' were off by as large a share or more. A small shift whose initial- and final-state parts nearly cancel can be off by a larger one. A member with unlike atoms of an element gives the sort that its note names. Unless the quantity names an element, that atom can be of another element from one member to the next, as the one that binds comes first. Outside metals each face has its own zero, its vacuum level, so a change of binding energy between faces includes that of their potentials, and spectra wouldn't show it as it stands. Members can differ in their site and coverage, and their own records have the known errors."], "members": [{"member": "Si(100)-(2×1), with one H on each dimer atom", "note": "1s of O in C5H9O2, bonded to C, and to Si of the surface", "r²SCAN": 536.33, "HSE06": 536.28, "PBEsol": 536.41}, {"member": "β-Si₃N₄(0001) with 6.0 NH₂ and 6.0 NH per nm²", "note": "1s of O in C5H7O2 (which has no bond to the surface), bonded to C; its sort is unchecked against measurements", "r²SCAN": 534.61, "HSE06": 534.5, "PBEsol": 534.72}, {"member": "hydroxylated monoclinic HfO₂(-111), with 2.3 terminal OH and 2.3 bridging OH per nm²", "note": "1s of O in C5H7O2, bonded to C, and to Hf of the surface; its sort is unchecked against measurements", "r²SCAN": 536.76, "HSE06": 536.7, "PBEsol": 536.81}, {"member": "amorphous SiO₂ with 4.1 Si–CH₃ per nm²", "note": "1s of O in C5H8O2, bonded to C, and to Si of the surface; its sort is unchecked against measurements", "r²SCAN": 537.55, "HSE06": 537.54, "PBEsol": 537.62}, {"member": "α-cristobalite SiO₂(101) with 2.4 OSiMe₃ and 2.4 OH per nm²", "note": "1s of O in C5H8O2, bonded to C, and to Si of the surface; its sort is unchecked against measurements", "r²SCAN": 536.6, "HSE06": 536.57, "PBEsol": 536.68}], "agreement": {"margin": 0.1, "all methods": {"on_each_member's_sign": {"agree": 5, "disagree": 0}, "on_each_pair's_order": {"agree": 10, "disagree": 0}}, "HSE06 against r²SCAN": {"on_each_member's_sign": {"agree": 5, "disagree": 0}, "on_each_pair's_order": {"agree": 10, "disagree": 0}, "mean_difference": -0.052, "mean_absolute_difference_as_percent_of_the_mean_size": 0.0, "mean_absolute_difference_in_changes_between_members_as_percent_of_their_mean_size": 3.6}, "PBEsol against r²SCAN": {"on_each_member's_sign": {"agree": 5, "disagree": 0}, "on_each_pair's_order": {"agree": 10, "disagree": 0}, "mean_difference": 0.078, "mean_absolute_difference_as_percent_of_the_mean_size": 0.0, "mean_absolute_difference_in_changes_between_members_as_percent_of_their_mean_size": 2.1}}}, {"quantity": "C 1s binding energy from the clean face's vacuum level, in eV", "methods_and_checks": ["Plane-wave PAW DFT in VASP 6.6.1, as the difference of total energies with and without a core hole, corrected on a surface for the hole's periodic images. Each functional takes the same structure, which r²SCAN+rVV10 in our DFT code relaxed, mostly from a learned potential's proposal. Each element's binding energies are tied to one measured line, so the functionals' agreement on their size shows little, and it's their changes between members that test them. The runs have a frozen core, and on our test molecules r²SCAN's 2p shifts of Al, Si, P and S were on average 6 to 7% larger than all-electron PySCF's, by up to 0.6 eV, and some metals' were off by as large a share or more. A small shift whose initial- and final-state parts nearly cancel can be off by a larger one. A member with unlike atoms of an element gives the sort that its note names. Unless the quantity names an element, that atom can be of another element from one member to the next, as the one that binds comes first. Outside metals each face has its own zero, its vacuum level, so a change of binding energy between faces includes that of their potentials, and spectra wouldn't show it as it stands. Members can differ in their site and coverage, and their own records have the known errors."], "members": [{"member": "Si(100)-(2×1), with one H on each dimer atom", "note": "1s of C in C5H9O2, bonded to H, O and 2 C", "r²SCAN": 290.96, "HSE06": 291.02, "PBEsol": 290.93}, {"member": "β-Si₃N₄(0001) with 6.0 NH₂ and 6.0 NH per nm²", "note": "1s of C in C5H7O2 (which has no bond to the surface), bonded to O and 2 C; its sort is unchecked against measurements", "r²SCAN": 290.47, "HSE06": 290.62, "PBEsol": 290.45}, {"member": "hydroxylated monoclinic HfO₂(-111), with 2.3 terminal OH and 2.3 bridging OH per nm²", "note": "1s of C in C5H7O2, bonded to O and 2 C; its own record has a doubt; its sort is unchecked against measurements. Its energy was slow to settle, probably as electrons drifted into a level that the hole pulls down, so every functional's value may include some or all of that transfer.", "HSE06": 292.46, "PBEsol": 292.17}, {"member": "amorphous SiO₂ with 4.1 Si–CH₃ per nm²", "note": "1s of C in C5H8O2, bonded to H and 2 C, and to C of the surface; its sort is unchecked against measurements", "r²SCAN": 289.57, "HSE06": 289.63, "PBEsol": 289.63}, {"member": "α-cristobalite SiO₂(101) with 2.4 OSiMe₃ and 2.4 OH per nm²", "note": "1s of C in C5H8O2, bonded to O and 2 C, and to C of the surface; its sort is unchecked against measurements", "r²SCAN": 291.49, "HSE06": 291.59, "PBEsol": 291.51}]}, {"quantity": "shift from free Hacac's O bonded to H and C, in eV", "methods_and_checks": ["Plane-wave PAW DFT in VASP 6.6.1, as the difference of total energies with and without a core hole, corrected on a surface for the hole's periodic images. Each functional takes the same structure, which r²SCAN+rVV10 in our DFT code relaxed, mostly from a learned potential's proposal. Each element's binding energies are tied to one measured line, so the functionals' agreement on their size shows little, and it's their changes between members that test them. The runs have a frozen core, and on our test molecules r²SCAN's 2p shifts of Al, Si, P and S were on average 6 to 7% larger than all-electron PySCF's, by up to 0.6 eV, and some metals' were off by as large a share or more. A small shift whose initial- and final-state parts nearly cancel can be off by a larger one. A member with unlike atoms of an element gives the sort that its note names. Unless the quantity names an element, that atom can be of another element from one member to the next, as the one that binds comes first. Outside metals each face has its own zero, its vacuum level, so a change of binding energy between faces includes that of their potentials, and spectra wouldn't show it as it stands. Members can differ in their site and coverage, and their own records have the known errors."], "members": [{"member": "Si(100)-(2×1), with one H on each dimer atom", "note": "1s of O in C5H9O2, bonded to H and C; counted from free Hacac's O bonded to H and C", "r²SCAN": -1.33, "HSE06": -1.36, "PBEsol": -1.39}, {"member": "amorphous SiO₂ with 4.1 Si–CH₃ per nm²", "note": "1s of O in C5H8O2, bonded to H and C; counted from free Hacac's O bonded to H and C; its sort is unchecked against measurements", "r²SCAN": -1.15, "HSE06": -1.13, "PBEsol": -1.16}, {"member": "α-cristobalite SiO₂(101) with 2.4 OSiMe₃ and 2.4 OH per nm²", "note": "1s of O in C5H8O2, bonded to H and C; counted from free Hacac's O bonded to H and C; its sort is unchecked against measurements", "r²SCAN": -1.44, "HSE06": -1.47, "PBEsol": -1.53}], "agreement": {"margin": 0.1, "all methods": {"on_each_member's_sign": {"agree": 3, "disagree": 0}, "on_each_pair's_order": {"agree": 3, "disagree": 0}}, "HSE06 against r²SCAN": {"on_each_member's_sign": {"agree": 3, "disagree": 0}, "on_each_pair's_order": {"agree": 3, "disagree": 0}, "mean_difference": -0.0133, "mean_absolute_difference_as_percent_of_the_mean_size": 2.0, "mean_absolute_difference_in_changes_between_members_as_percent_of_their_mean_size": 17.2}, "PBEsol against r²SCAN": {"on_each_member's_sign": {"agree": 3, "disagree": 0}, "on_each_pair's_order": {"agree": 3, "disagree": 0}, "mean_difference": -0.0533, "mean_absolute_difference_as_percent_of_the_mean_size": 4.1, "mean_absolute_difference_in_changes_between_members_as_percent_of_their_mean_size": 27.6}}}]}